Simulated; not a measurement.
{"formula": "K2YSbSe4", "space_group": "P2/m", "property": "orbital make-up of the electronic states", "method": {"name": "r²SCAN+rVV10, with Löwdin's projections of the states", "program": "our DFT code", "known_error": "In our tests on 61 crystals, our DFT code and VASP agreed within 0.05 eV on a centre and 1 point on a share nine times in ten, but another choice of orbitals often changes a share by 10 to 60% of itself, and typically moves a centre by 0.1 eV, or by 0.3 for an early metal's d and 0.7 for a metal's p."}, "notes": ["Our DFT code projects the states on free atoms' orbitals, made orthogonal by Löwdin's method, and our own script averages over energy, so counts and shares are approximate.", "A shell's centre is the mean energy of the middle 80% of its filled states, over all its element's atoms, and its marks are the means around their 10% and 90% points. Its count includes its share of the bonds, so a formally empty shell has one too.", "Energies are from the valence-band top, and states are counted down to −17 eV. A shell may have gaps between its marks, so its centre is a mean and needn't be a level. Weight in a distant band can pull a mark far out, and the centre too.", "The shares of the highest filled and the lowest empty state are means over any states that are degenerate with them. Those within 0.3 eV can differ, since a flatter band nearby can outweigh that state.", "The rest of the states lies in shells that aren't named, such as most elements' outer s, or in no orbital, as between the atoms. Most metals' empty p shells aren't projected on, so their neighbours' counts and shares take in part of that weight.", "The d shell of Y is wide enough to take in part of the neighbours' states, so its weight in the filled states can be too high.", "These states are calculated without spin–orbit coupling, which would split Sb 5p and Se 4p.", "The remaining notes are on the crystal's structure and ground state.", "The gap in r²SCAN+rVV10 is typically 20 to 30% too narrow, by our tests."], "values": {"filled_shells": {"K 3p": {"electrons_per_atom": 6.0, "centre_eV": -13.64, "lower_mark_eV": -13.8, "upper_mark_eV": -13.3}, "Y 4d": {"electrons_per_atom": 1.7, "centre_eV": null, "lower_mark_eV": null, "upper_mark_eV": -1.0}, "Sb 5s": {"electrons_per_atom": 1.9, "centre_eV": -7.84, "lower_mark_eV": -11.9, "upper_mark_eV": -0.4}, "Sb 5p": {"electrons_per_atom": 2.3, "centre_eV": null, "lower_mark_eV": null, "upper_mark_eV": -2.5}, "Se 4p": {"electrons_per_atom": 4.8, "centre_eV": -1.99, "lower_mark_eV": -3.7, "upper_mark_eV": -0.8}}, "shares_within_0.3_eV_of_the_valence_band_top_percent": {"Se 4p": 73, "Sb 5s": 18, "Y 4d": 6, "Sb 5p": 1, "the rest": 3}, "shares_within_0.3_eV_of_the_conduction_band_bottom_percent": {"Sb 5p": 57, "Se 4p": 19, "Y 4d": 2, "the rest": 22}, "shares_of_the_highest_filled_state_percent": {"Se 4p": 77, "Sb 5s": 18, "Y 4d": 2, "the rest": 3}, "shares_of_the_lowest_empty_state_percent": {"Sb 5p": 58, "Se 4p": 16, "the rest": 25}}, "structure": {"cell": {"a": 7.288, "b": 4.176, "c": 7.918, "beta": 107.58}, "sites": [["K", "1a", 0, 0, 0], ["K", "1e", 0.5, 0.5, 0], ["Y", "1f", 0, 0.5, 0.5], ["Sb", "1g", 0.5, 0, 0.5], ["Se", "2m", 0.2349, 0, 0.7077], ["Se", "2n", 0.2617, 0.5, 0.2911]], "relaxed_in": "r²SCAN+rVV10", "starting_structure": "a calculated one from the Alexandria database"}, "ground_state": {"method": "r²SCAN+rVV10", "program": "our DFT code", "energy_above_hull_meV_per_atom": 11, "magnetic_order": "none"}, "notes_on_the_results": {"notes": ["Part of Y 4d lies far down, among the s bands, which pull its lower mark down to −11.5 eV, and can pull its centre too, which comes out at −3.07 eV, so neither is given as a value.", "Part of Sb 5p lies far down, among the s bands, which pull its lower mark down to −10.3 eV, and can pull its centre too, which comes out at −3.98 eV, so neither is given as a value.", "The highest energy at which K 3p holds most of the states is −13.43 eV, and the next band begins 0.05 eV above that."]}, "run_times": {"this_property": ["Our DFT code, r²SCAN+rVV10 single point with density of states (8 atoms, 96 k-points, 832-point k-mesh for the density of states): 34 s on 16 vCPUs (Intel Xeon)."]}}